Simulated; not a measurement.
{"formula": "EuMnNH2", "space_group": "P4/mmm", "property": "orbital make-up of the electronic states", "method": {"name": "r²SCAN, with Löwdin's projections of the states", "program": "our DFT code", "known_error": "In our tests on 61 crystals, our DFT code and VASP agreed within 0.05 eV on a centre and 1 point on a share nine times in ten, but another choice of orbitals often changes a share by 10 to 60% of itself, and typically moves a centre by 0.1 eV, or by 0.3 for an early metal's d and 0.7 for a metal's p."}, "notes": ["Our DFT code projects the states on free atoms' orbitals, made orthogonal by Löwdin's method, and our own script averages over energy, so counts and shares are approximate.", "A shell's centre is the mean energy of the middle 80% of its filled states, over all its element's atoms, and its marks are the means around their 10% and 90% points. Its count includes its share of the bonds, so a formally empty shell has one too.", "What a shell has below the lowest energy that is counted, as in the 2s bands of N, O and F, is left out, so its count can be short.", "Energies are from the Fermi level, and states are counted down to −12 eV. A shell may have gaps between its marks, so its centre is a mean and needn't be a level. Weight in a distant band can pull a mark far out, and the centre too.", "Densities of states are of both spins, and are converged to about 5%, except beside narrow peaks and in dips. Those at the Fermi level are averaged over about 0.1 eV, so beside a steep edge they take in its tail.", "The rest of the states lies in shells that aren't named, such as most elements' outer s, or in no orbital, as between the atoms. Most metals' empty p shells aren't projected on, so their neighbours' counts and shares take in part of that weight.", "The d shell of Eu is wide enough to take in part of the neighbours' states, so its weight in the filled states and at the Fermi level can be too high.", "These states are calculated without spin–orbit coupling, which would split Eu 4f.", "The remaining notes are on the crystal's structure and ground state.", "r²SCAN can make the volume of a compound of divalent Eu 5% too small.", "r²SCAN can give a metal moments that are too large, or that the real one lacks, and can choose the wrong order."], "caution": "The crystal's structure or ground state is in some doubt; see the notes after the results.", "values": {"filled_shells": {"Eu 5d": {"electrons_per_atom": 1.5, "centre_eV": -4.32, "lower_mark_eV": -7.3, "upper_mark_eV": -1.0}, "Eu 4f": {"electrons_per_atom": 6.7, "centre_eV": -0.53, "lower_mark_eV": -0.9, "upper_mark_eV": -0.3}, "Mn 3d": {"electrons_per_atom": 5.5, "centre_eV": -3.32, "lower_mark_eV": -5.7, "upper_mark_eV": -1.0}, "N 2p": {"electrons_per_atom": 4.1, "centre_eV": -3.62, "lower_mark_eV": -5.7, "upper_mark_eV": -1.5}, "H 1s": {"electrons_per_atom": 1.1, "centre_eV": -6.06, "lower_mark_eV": -7.6, "upper_mark_eV": -3.6}}, "states_at_the_fermi_level_per_eV_per_atom": 0.44, "mean_states_per_eV_per_atom_in_ranges_from_the_fermi_level": {"−1.5 to 0 eV": 1.07, "−0.3 to 0 eV": 0.62, "0 to 0.3 eV": 0.52, "0 to 1.5 eV": 0.31}, "shares_at_the_fermi_level_percent": {"Eu 4f": 46, "Mn 3d": 33, "N 2p": 8, "Eu 5d": 6, "H 1s": 4, "the rest": 4}, "states_at_the_fermi_level_per_eV_per_atom_of_its_element": {"Eu 5d": 0.12, "Eu 4f": 1.0, "Mn 3d": 0.72, "N 2p": 0.17, "H 1s": 0.044}}, "structure": {"cell": {"a": 3.649, "c": 3.833}, "sites": [["Eu", "1a", 0, 0, 0], ["Mn", "1d", 0.5, 0.5, 0.5], ["N", "1c", 0.5, 0.5, 0], ["H", "2e", 0, 0.5, 0.5]], "relaxed_in": "r²SCAN", "starting_structure": "a calculated one, made by putting other elements into a structure from the Materials Project or the Crystallography Open Database and relaxing it with the learned potential PET-OMat"}, "ground_state": {"method": "r²SCAN", "program": "our DFT code", "energy_above_hull_meV_per_atom": 0, "magnetic_order": "antiferromagnetic", "kind_of_order_is_decided_in_this_method": false}, "notes_on_the_results": {"notes": ["Within 1.5 eV of the Fermi level the density of states, per eV and atom and averaged over about 0.1 eV, is highest (2.99) at −0.55 eV. It stays above half of that from −0.72 to −0.28 eV. Within 1.5 eV of the Fermi level it is lowest (0.18) at +0.75 eV.", "The remaining notes are on the crystal's structure and ground state.", "In its magnetic order, a distortion shifts atoms by up to 0.01 Å, which is averaged out in the structure that is given.", "r²SCAN puts europium's filled 4f states too high, which often closes a gap. In that functional the crystal's electrons nearly fill whole bands, so the real one may well be a semiconductor."]}, "run_times": {"this_property": ["Our DFT code, r²SCAN single point with density of states (20 atoms, 245 k-points, 1,521-point k-mesh for the density of states, spin-polarised): 2.2 min on 16 vCPUs (Intel Xeon)."]}}